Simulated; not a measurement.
{"formula": "Mn3C2", "space_group": "R-3c", "property": "magnetocrystalline anisotropy and orbital moments", "method": {"name": "r²SCAN with spin–orbit coupling, in the projected form, by second variation, summed by tetrahedra, without the spins' canting", "program": "dft", "known_error": "On 20 ferromagnetic metals in our tests, given their measured structures and orders, it had the measured easy direction for 16 and the anisotropy constant within a factor of two for 10, but another order can reverse its sign. r²SCAN has no unique form for spins that can tilt. On 60 random magnets with small cells, in the DFT code but with smearing, older PAW data and coarser k-meshes, the spin–orbit part in its multicollinear form, which we trust less, differed from the projected form's by a median of 21%, and had the other sign for 6."}, "notes": ["The anisotropy field is 2K/M, the magnetic hardness is √(K/μ₀M²), and the bound on the energy product is for a coercivity as large as that field.", "The anisotropy is for 0 K, and includes the dipolar energy. We haven't tested the orbital moments against measurements.", "The remaining notes are on the crystal's structure and ground state.", "r²SCAN can give a metal moments that are too large, or that the real one lacks, and can choose the wrong order."], "values": {"anisotropy_constant_MJ_per_m3": 0.21, "anisotropy_energy_meV_per_magnetic_atom": 0.021, "easy_axis": "c", "direction_is_clear_of_the_k_point_error": true, "anisotropy_field_T": 0.32, "magnetic_hardness_parameter": 0.31, "bound_on_the_energy_product_kJ_per_m3": 337, "spin_magnetisation_T": 1.66, "orbital_moments_μB": {"spins along c": {"Mn": 0.018}, "spins along a": {"Mn": 0.016}}}, "structure": {"cell": {"a": 4.987, "c": 13.293}, "sites": [["Mn", "18e", 0.3176, 0, 0.25], ["C", "12c", 0, 0, 0.1543]], "relaxed_in": "r²SCAN", "starting_structure": "a calculated one from the Alexandria database"}, "ground_state": {"method": "r²SCAN", "program": "dft", "energy_above_hull_meV_per_atom": 61, "magnetic_order": "ferromagnetic"}, "notes_on_the_results": {"notes": ["Spin–orbit coupling is added to the collinear state by second variation. In r²SCAN the spin moments within atomic spheres are Mn 2.22, C −0.25 μB.", "The easy axis is c. Spins at right angles to it, along a, cost 0.0206 meV per magnetic atom more, so K = 0.208 MJ/m³, to within about 0.008 from the k-points and how they are summed.", "In meV per magnetic atom, the energy along a less that along c is made of +0.0170 from spin–orbit coupling in second variation with smearing, −0.0012 from removing the smearing and +0.0048 from the dipolar fields between the atoms (without a sample's shape). Half the change in each element's spin–orbit energy is Mn +0.0164, C +0.0004. That splits what two elements cause together equally between them, and would add up to the first part if second order were exact.", "Orbital moments are means over a site's atoms, projected on orthogonalised (Löwdin) atomic orbitals, in second variation, and positive where parallel to the atom's spin.", "The dipolar part is summed over the spin density of the run without spin–orbit coupling. It leaves out each atom's field on itself, taking an atom to be all the points that lie nearest to it. With touching spheres as the atoms, it would be +0.0042 meV per magnetic atom, in place of +0.0048.", "In its projected form, r²SCAN sees the spin density only along the direction that is being tested, so a tilt of the spins away from that direction has no exchange field. Symmetry lets the spins cant when they lie along some of these directions. The projected form leaves out the energy of that canting, which can exceed the whole anisotropy, and reverse its sign.", "The finest k-mesh has 3,456 points. The directions' energies are summed on it by tetrahedra, which have no smearing but converge more slowly with the k-mesh. The density, the spin and orbital moments and the elements' shares have a Gaussian smearing of 0.1 eV. The PAW data and the cutoff, of 528 eV, are the defaults of the DFT code."]}, "run_times": {"this_property": ["r²SCAN single point (10 atoms, 432 k-points, spin-polarised): 27 s on 4 vCPUs (Intel Xeon).", "NumPy and SciPy, dipolar sum over the spin density: 10 s on 4 vCPUs (Intel Xeon).", "r²SCAN single point with force-theorem magnetic anisotropy, continued from the converged state (10 atoms, 432 k-points, 3,456-point k-mesh for the non-self-consistent bands, spin-polarised): 5.7 min on 4 vCPUs (Intel Xeon).", "Together these used 25 vCPU-minutes."]}}